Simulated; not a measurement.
{"property": "core-level binding energies and their shifts (XPS)", "surface": "TiN(111), with a full layer of NH in the places of the next N", "species": "What this step leaves on the surface.", "step": "First ligand exchange, on TiN(111), with a full layer of NH in the places of the next N: Zr(NMe₂)₄ binds at N–H and loses NMe₂ as HNMe₂", "equation": "N–H* + Zr(NMe₂)₄ → N–Zr(NMe₂)₃* + HNMe₂", "notation": "A star marks what is bound to the surface. NMe₂ is dimethylamido.", "molecules": ["Zr(NMe₂)₄, tetrakis(dimethylamido)zirconium (TDMAZ)", "HNMe₂, dimethylamine"], "structure_from": "r²SCAN+rVV10 in our DFT code relaxed it, after a search with a learned potential. In that functional the step's energy is -1.51 eV, where a negative one is downhill. That doesn't show that the step occurs, and the product may have lower forms.", "series": ["Core levels after a step on several surfaces: Zr(NMe₂)₄ binds at X–H and loses NMe₂ as HNMe₂, changing the surface", "Core levels after a step on TiN(111), with a full layer of NH in the places of the next N: M(NMe₂)₄ binds at N–H and loses NMe₂ as HNMe₂, changing the central atom M", "Core levels after a step on TiN(111), with a full layer of NH in the places of the next N: ZrL₄ binds at N–H and loses L as HL, changing the ligand L", "Core levels after a step on TiN(111), with a full layer of NH in the places of the next N: a precursor of Zr binds at N–H and loses NMe₂ as HNMe₂, changing the rest of the precursor"], "slab": "The slab was cut from the bulk crystal, with 7 atomic layers, of which 4 are Ti. The lowest 3 are held at the bulk's places. A held layer of O covers its back. Here its cell has 48 Ti, 51 N, 12 O, 29 H, Zr and 6 C in all, on 0.93 nm², which makes 1.08 of the added species per nm². The full, ordered layer is an idealised ending.", "definition": "A binding energy is the energy that takes one electron out of that atom's core shell, with the other electrons relaxed and the nuclei held, as in the main line of an X-ray photoelectron spectrum (XPS). It counts from the Fermi level. For a shift from a gas, the clean face's work function is added. A shift is this line less the other, so that a positive one is a higher binding energy. Its initial-state part is the change in the depth of the shell's Kohn–Sham level without a hole, and its final-state part is the rest, which is negative where the hole is better screened. Satellites, multiplets and vibrations are left out.", "method": "Plane-wave PAW DFT in VASP 6.6.1, in r²SCAN, RPBE and PBEsol, all on that one structure, with a cutoff of 450 eV, real-space projectors, Gaussian smearing of 0.15 eV, a shifted 3×3 mesh, and the Coulomb kernel cut off across the vacuum. The PAW files are Ti_sv, N_GW, O, H, Zr_sv and C. Each energy is the difference of two self-consistent total energies, with and without the hole (ΔSCF). The hole is spherical and has no spin, and the rest of the core is frozen. The runs have no spin. The electron goes to the Fermi level. Our own classical correction, for a charge and its mirror image with the calculated dipole, takes out the repulsion of the hole's periodic images. Charges are Bader's, from critic2, and count the hole's own. They're only a rough guide to a shift, since a hole makes its atom's basin swell, and the border between two atoms of one element moves easily. So a species' gain of Bader electrons overstates what the hole draws from the slab, most of all where its atom is bonded to the surface. A bond here is a distance within about 0.4 Å of the sum of two covalent radii.", "scale": "The calculation gives only differences, so each functional is made to match one measured line of each element, which no shift depends on: Zr 3d5/2 at 178.8 eV from the Fermi level in zirconium (as given by the X-Ray Data Booklet); N 1s at 405.52 eV in NH3 gas (as given by Jana and Herbert, 2023); C 1s at 290.84 eV in CH4 gas (as given by Wang and Chong, 2025); Ti 2p3/2 at 453.8 eV from the Fermi level in titanium (as given by the X-Ray Data Booklet).", "known_errors": "Our lab check was on faces of metals, clean and with atoms or small molecules. r²SCAN missed 19 measured shifts of the substrate's own top atoms by 0.07 eV on average, or 20% of their mean size (RPBE by 0.06 eV and PBEsol by 0.06 eV), and by 0.1 at most, and had the right sign in 15 of the 15 of 0.2 eV or more. It missed 34 binding energies by 0.20 eV on average, or 0.05% (RPBE by 0.26 eV and PBEsol by 0.27 eV), and by 0.7 at most. In a change of those from one species or surface to another it missed by 0.29 eV, or 23% of the changes' mean size. That met our own marks. It had no case like this one, with such a species on this sort of substrate, so these values' errors may be larger. A transition metal's own line in a compound is less sure: r²SCAN missed 6 measured shifts of Ti, Cr, Fe and Co between gases by 0.45 eV on average, or 18% (HSE06 by 0.30 eV). The scale of Zr and Ti is set in a metallic crystal, and carries over to other materials less well. On such scales r²SCAN's binding energies of gases were off from measurements by -0.1 to +0.1 eV for Sn, -1.2 to -0.3 eV for Ti, -1.1 to -0.3 eV for Cr, +0.3 to +0.4 eV for Fe and +0.2 to +0.9 eV for Co (at most 0.3%), and no other element was tested. A distance between such a line and another element's has that error too, and shifts between like compounds should be surer. On the molecules by which we chose the PAW files, r²SCAN's shifts differed on average from those of all-electron PySCF, whose whole core relaxes, by 0.05 eV for Zr (2%; 4 molecules; 0.05 eV in the final-state part alone), 0.04 eV for N (1%; 8 molecules; 0.02 eV in the final-state part alone), 0.05 eV for C (1%; 10 molecules; 0.03 eV in the final-state part alone) and 0.09 eV for Ti (3%; 3 molecules; 0.10 eV in the final-state part alone). In tests on Al, Cu or Ru, a line moved by 0.02 eV on average and 0.07 at most with the holes twice as far apart, at the same coverage (6 holes, in PBEsol); by 0.01 eV on average and 0.02 at most with a finer k-mesh (6 holes, in PBEsol); by 0.04 eV on average and 0.14 at most with a cutoff of 600 eV and exact projectors (6 holes, in r²SCAN). At the top of a tall species the holes' distance moved one by 0.11 eV. No thicker slab of a metal was tested. No shift of a surface species from a free molecule was checked against measurements, and such a one also has the error of the face's vacuum level. The lines are for this coverage, and include the field of the species in the other cells. In three PBEsol tests outside metals, a quarter of the coverage moved a line by 0.14 to 0.37 eV, or 14 to 27% of the species' change to the vacuum level. A line also depends on its structure: bonds 0.02 Å shorter moved one molecule's Hf 4f by 0.22 eV.", "substrate": {"about": "Its own lines are of a hole in a supercell of 128 atoms of the bulk crystal, at the slab's calculated lattice. The scales' crystals have lattices of their own, so even a pure metal's line can differ a little from the one that sets its scale.", "binding_energy_eV": {"Ti 2p3/2": {"r²SCAN": 454.73, "RPBE": 454.75, "PBEsol": 454.76}, "N 1s": {"r²SCAN": 397.22, "RPBE": 397.22, "PBEsol": 397.43}}, "clean_face's_work_function_eV": {"r²SCAN": 2.43, "RPBE": 2.39, "PBEsol": 2.54}, "work_function_with_the_species_in_r²SCAN_eV": 3.41}, "lines": [{"line": "Zr 3d5/2", "atom": "Zr1", "which_is": "Zr in C6H18N3Zr, bonded to 3 N, and to 3 N of the surface", "atoms_like_it_with_itself": 1, "bond_lengths_ang": {"N": [2.12, 2.13, 2.13], "surface N": [2.21, 2.44, 2.49]}, "height_over_the_clean_face's_outermost_heavy_atom_ang": 1.7, "binding_energy_eV": {"r²SCAN": 180.68, "RPBE": 180.47, "PBEsol": 180.33}, "shifts": [{"from": "free Zr(NMe2)4's Zr bonded to 4 N", "eV": {"r²SCAN": -2.1, "RPBE": -2.17, "PBEsol": -2.06}, "initial-state_part_in_r²SCAN_eV": -0.24, "final-state_part_in_r²SCAN_eV": -1.86}], "in_r²SCAN": {"bader_charge_without_and_with_the_hole_e": [2.42, 2.25], "species'_gain_of_bader_electrons_with_the_hole": 0.84, "correction_for_the_hole's_images_already_included_eV": -0.02}}, {"line": "N 1s", "atom": "N2", "which_is": "N in C6H18N3Zr, bonded to 2 C and Zr", "atoms_like_it_with_itself": 3, "bond_lengths_ang": {"C": [1.44, 1.45], "Zr": [2.13]}, "hydrogen_bonds": ["accepted from N, 2.04 Å from the H"], "height_over_the_clean_face's_outermost_heavy_atom_ang": 2.7, "doubt": "With a hole in every cell the work function is under 2 eV, so the species probably draws too many electrons. In one such test, putting the holes twice as far apart cut those by 30%, and the line by 0.11 eV.", "binding_energy_eV": {"r²SCAN": 398.02, "RPBE": 397.98, "PBEsol": 398.13}, "shifts": [{"from": "the substrate's own line", "eV": {"r²SCAN": 0.8, "RPBE": 0.77, "PBEsol": 0.7}, "initial-state_part_in_r²SCAN_eV": -0.84, "final-state_part_in_r²SCAN_eV": 1.64}, {"from": "free Zr(NMe2)4's N bonded to 2 C and Zr", "eV": {"r²SCAN": -2.39, "RPBE": -2.42, "PBEsol": -2.34}, "initial-state_part_in_r²SCAN_eV": -1.0, "final-state_part_in_r²SCAN_eV": -1.39}], "in_r²SCAN": {"bader_charge_without_and_with_the_hole_e": [-1.3, -1.2], "species'_gain_of_bader_electrons_with_the_hole": 0.42, "range_of_the_like_atoms'_initial-state_shifts_from_this_one_eV": [-0.07, 0.01], "correction_for_the_hole's_images_already_included_eV": -0.13}}, {"line": "C 1s", "atom": "C3", "which_is": "C in C6H18N3Zr, bonded to 3 H and N", "atoms_like_it_with_itself": 6, "bond_lengths_ang": {"H": [1.09, 1.1, 1.11], "N": [1.45]}, "height_over_the_clean_face's_outermost_heavy_atom_ang": 3.5, "doubt": "With a hole in every cell the work function is under 2 eV, so the species probably draws too many electrons. In one such test, putting the holes twice as far apart cut those by 30%, and the line by 0.11 eV.", "binding_energy_eV": {"r²SCAN": 286.15, "RPBE": 286.06, "PBEsol": 286.04}, "shifts": [{"from": "free Zr(NMe2)4's C bonded to 3 H and N (the mean of 8 such atoms, at 290.89 eV in r²SCAN, which lie from 290.81 to 290.98)", "eV": {"r²SCAN": -2.31, "RPBE": -2.37, "PBEsol": -2.28}, "initial-state_part_in_r²SCAN_eV": -1.02, "final-state_part_in_r²SCAN_eV": -1.29}], "in_r²SCAN": {"bader_charge_without_and_with_the_hole_e": [0.38, -0.77], "species'_gain_of_bader_electrons_with_the_hole": 0.46, "range_of_the_like_atoms'_initial-state_shifts_from_this_one_eV": [-0.16, 0.23], "correction_for_the_hole's_images_already_included_eV": -0.14}}, {"line": "N 1s", "atom": "N4", "which_is": "surface N bonded to H and 3 Ti, and to Zr of the species", "atoms_like_it_with_itself": 2, "bond_lengths_ang": {"H": [1.02], "Ti": [2.06, 2.06, 2.14], "species Zr": [2.49]}, "height_over_the_clean_face's_outermost_heavy_atom_ang": 0.1, "binding_energy_eV": {"r²SCAN": 396.9, "RPBE": 396.85, "PBEsol": 397.01}, "shifts": [{"from": "the substrate's own line", "eV": {"r²SCAN": -0.32, "RPBE": -0.37, "PBEsol": -0.42}, "initial-state_part_in_r²SCAN_eV": -0.82, "final-state_part_in_r²SCAN_eV": 0.5}], "in_r²SCAN": {"bader_charge_without_and_with_the_hole_e": [-1.56, -1.38], "range_of_the_like_atoms'_initial-state_shifts_from_this_one_eV": [0.0, 0.06], "correction_for_the_hole's_images_already_included_eV": -0.01}}, {"line": "N 1s", "atom": "N5", "which_is": "surface N bonded to 3 Ti, and to Zr of the species", "atoms_like_it_with_itself": 1, "bond_lengths_ang": {"Ti": [1.95, 2.01, 2.01], "species Zr": [2.21]}, "height_over_the_clean_face's_outermost_heavy_atom_ang": 0.0, "binding_energy_eV": {"r²SCAN": 395.88, "RPBE": 395.89, "PBEsol": 396.11}, "shifts": [{"from": "the substrate's own line", "eV": {"r²SCAN": -1.34, "RPBE": -1.33, "PBEsol": -1.33}, "initial-state_part_in_r²SCAN_eV": -1.32, "final-state_part_in_r²SCAN_eV": -0.02}], "in_r²SCAN": {"bader_charge_without_and_with_the_hole_e": [-1.56, -1.36], "correction_for_the_hole's_images_already_included_eV": 0.0}}], "agreement_of_the_functionals": {"shifts_whose_sign_they_agree_on": 6, "shifts_whose_sign_they_disagree_on": 0, "their_mean_span": "0.08 eV, or 5% of the shifts' mean size"}, "clean_face's_top_atoms'_binding_energies_in_r²SCAN_eV": ["N bonded to H and 3 Ti, 0.0 Å deep: 396.56", "N bonded to 6 Ti, 2.3 Å deep: 397.12"], "structure": {"about": "In Å, with z along the outward normal. The atoms with lines are numbered, and the rest of the species and the slab's nearest atoms follow.", "cell_ang": [[10.347, 0.0, 0.0], [-5.174, 8.961, 0.0], [0.0, 0.0, 25.0]], "atoms": ["Zr1 0.00 0.00 0.00", "N2 1.89 -0.33 0.94", "C3 -2.01 1.71 1.77", "N4 0.70 -1.73 -1.65", "N5 0.70 1.19 -1.73", "C 2.73 0.72 1.46", "C 2.37 -1.62 1.38", "H 2.73 0.75 2.56", "H 3.79 0.59 1.15", "H 2.40 1.70 1.10", "H 3.38 -1.85 0.98", "H 1.70 -2.43 1.08", "H 2.45 -1.67 2.48", "C -0.73 -1.31 2.60", "N -1.17 -1.31 1.21", "C -2.44 -1.98 1.14", "H 0.20 -0.74 2.72", "H -0.55 -2.34 2.96", "H -1.49 -0.86 3.25", "H -2.84 -1.97 0.13", "H -2.38 -3.04 1.47", "H -3.18 -1.51 1.81", "N -0.76 1.68 1.04", "C -0.07 2.93 1.22", "H -2.67 2.52 1.41", "H -2.55 0.77 1.67", "H -1.85 1.90 2.85", "H 0.19 3.10 2.28", "H 0.86 2.94 0.65", "H -0.67 3.79 0.90", "H 0.90 -2.26 -0.80", "H -1.78 -3.34 -0.73", "H 0.68 4.28 -0.73", "Ti 1.55 2.65 -2.70", "H -4.60 -1.74 -0.73", "Ti -0.99 1.23 -2.81", "Ti 1.58 -0.27 -2.81", "H -2.41 -0.23 -0.79", "H 3.03 -0.31 -0.76", "Ti -1.02 -1.78 -2.78", "Ti 1.58 -3.27 -2.84", "H -1.74 2.56 -0.74", "H 3.29 -3.30 -0.72", "H 3.36 2.69 -0.70", "N -1.81 -0.26 -1.62", "N -4.45 -1.78 -1.74", "N -1.86 -3.29 -1.73", "N 0.71 4.21 -1.74", "H -4.48 1.21 -0.70", "N -0.15 -0.30 -4.02", "N -0.14 2.70 -4.03", "N 2.44 1.21 -4.03", "N -0.16 -3.27 -4.03", "N 2.44 -1.77 -4.04"]}, "run_times": ["the ground state of a slab in VASP, in PBEsol and then RPBE and then r²SCAN (147 atoms): 3,432 s on 16 vCPUs (AMD EPYC).", "a core hole of a slab in VASP, in PBEsol and then RPBE and then r²SCAN, 5 runs (147 atoms): 2,613 to 4,376 s each on 16 vCPUs (AMD EPYC, Intel Xeon)."]}